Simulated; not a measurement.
{"material": "AuGa₂ on diamond(111)", "family": "contacts to diamond", "design": {"semiconductor": "diamond", "face": "(111)", "contact": "AuGa2", "termination": null}, "name": "AuGa₂ on diamond(111)", "semiconductor": "diamond", "semiconductor_face": "(111)", "contact": "AuGa2", "contact_structure": "fluorite type", "contact_space_group": "Fm-3m", "spin": "none, so any magnetic order is left out", "terminating_element": null, "segregated_element": null, "method": "Periodic cells of alternating semiconductor and contact, each with two interfaces and its own orientation of the contact, which takes the strain. The learned potential PET-MAD chose each cell's endings and arrangement. Our DFT code then relaxed all but the semiconductor's middle in r²SCAN (PAW, 480 eV). A barrier joins r²SCAN's Fermi level to the bulk's HSE06 band edges through the electrostatic potential in that middle, with spin–orbit coupling in the valence edge. It and the interface energy are means of the cell's two interfaces. The interface energy is against the bulk semiconductor and the strained contact, whose strain energy is the learned potential's, at the chemical potentials given, which are in the middle of any range that is left free, and against the pure element for any added atoms. That with no reservoir has each cell at the potentials that favour it least, of those that the two crystals allow. A relaxation has settled once its forces are under 0.12 eV/Å and the next step promises under 0.03 eV, or once they are under 0.35 eV/Å and two steps have gained under 0.03 eV.", "check_against_measurements": {"summary": "This method failed its comparison with measurements on such contacts. Against published hole barriers of 38 contacts on bare or terminated diamond, it was 0.62 eV off (root mean square), and 0.31 eV too high on average. The difference between two contacts or terminations was 0.66 eV off, which ties with the 0.67 eV of predicting none. Compounds and interface energies are unchecked. That comparison came before terminated faces were made to keep their order, and a rerun of most of those cases was no better. The calculated gap is 5.30 eV, against a measured 5.47 (as quoted by Baumann and Nemanich, Journal of Applied Physics 83, 2072, 1998). So these values are this method's, and aren't known to be a real contact's.", "properties": {}}, "notes": ["with one cell, the barrier is that of the arrangement found, and another search could give a different one", "every interface is clean and at 0 K; the search lets the outer 3 to 4 Å of each crystal mix, which for a reactive metal can take up most or all of the contact, as that may be only 11 Å thick", "the search is short and can miss the lowest arrangement, and the barriers have no image lowering or band bending", "the k-mesh is shifted to leave out the zone's centre, so states at a band's very edge aren't sampled; a negative barrier means that the Fermi level lies in the band, and its size is rough", "VASP supplied the band edges' small steps from the k-mesh to the true extrema, and the spin–orbit shift"], "electron_barrier_eV": 4.0, "hole_barrier_eV": 1.29, "hse06_band_gap_eV": 5.3, "interface_energy_J_per_m2": 3.29, "interface_energy_with_no_reservoir_J_per_m2": 3.29, "values_are": "means over the cells", "cells_without_a_result": 0, "barrier_standard_error_eV": 0.14, "barrier_standard_error_is": "from the 0.14 eV by which such a contact's cells usually scatter", "chemical_potentials_against_the_elements_eV": {"C": 0.0, "Au": -0.34, "Ga": -0.17}, "cells": [{"contact_face": "(111)", "contact_strains_percent": [1.1, 1.1], "area_angstrom2": 32.9, "formula": "C120Au8Ga16", "electron_barrier_eV": 4.0, "hole_barrier_eV": 1.29, "interface_energy_J_per_m2": 3.29, "k_mesh": [6, 4, 1], "largest_force_eV_per_angstrom": 0.32, "relaxation_settled": true, "thickest_mixed_layer_angstrom": 0.0, "contact_atoms": 24, "contact_atoms_over_3.6_angstrom_from_the_semiconductors": 12, "structure_from_the_learned_potential": {"lattice_angstrom": [[0.0, 4.361, 0.0], [-7.553, 0.0, 0.0], [1.301, 0.728, 34.291]], "species": ["Ga", "Au", "Au", "Ga", "Ga", "Ga", "C", "C", "C", "C", "C", "C", "C", "C", "C", "C", "C", "C", "C", "C", "C", "C", "C", "C", "C", "C", "C", "C", "C", "C", "C", "C", "C", "C", "C", "C", "C", "C", "C", "C", "C", "C", "C", "C", "C", "C", "C", "C", "C", "C", "C", "C", "C", "C", "C", "C", "C", "C", "C", "C", "C", "C", "C", "C", "C", "C", "C", "C", "C", "C", "C", "C", "C", "C", "C", "C", "C", "C", "C", "C", "C", "C", "C", "C", "C", "C", "C", "C", "C", "C", "C", "C", "C", "C", "C", "C", "C", "C", "C", "C", "C", "C", "C", "C", "C", "C", "C", "C", "C", "C", "C", "C", "C", "C", "C", "C", "C", "C", "C", "C", "C", "C", "C", "C", "C", "C", "Ga", "Ga", "Ga", "Au", "Au", "Ga", "Ga", "Ga", "Au", "Au", "Ga", "Ga", "Ga", "Ga", "Au", "Au", "Ga", "Ga"], "cartesian_positions_angstrom": [[-6.322, 0.723, -11.798], [-5.034, 2.902, -11.011], [-1.25, 0.722, -10.964], [-2.503, 2.902, -10.544], [-3.879, 0.72, -10.476], [-7.473, 2.904, -10.456], [-2.517, 2.903, -8.472], [-1.249, 0.719, -8.468], [-5.033, 2.908, -8.464], [-3.778, 0.727, -8.459], [-7.542, 2.906, -8.457], [-6.29, 0.725, -8.365], [0.015, 1.446, -8.022], [-5.043, 1.449, -8.021], [-6.287, 3.642, -8.013], [-3.775, 3.632, -7.998], [-1.254, 3.626, -7.995], [-2.511, 1.45, -7.999], [-1.258, 3.635, -6.419], [-3.777, 3.632, -6.419], [-0.007, 1.46, -6.408], [-5.039, 1.458, -6.405], [-2.513, 1.456, -6.421], [-6.294, 3.632, -6.399], [-1.262, 2.183, -5.906], [-3.778, 2.182, -5.918], [-2.515, 0.002, -5.918], [-6.296, 2.179, -5.908], [-7.557, 4.368, -5.913], [-5.034, -0.001, -5.91], [-3.782, 2.179, -4.369], [-1.26, 2.185, -4.359], [-2.519, 4.358, -4.37], [-6.293, 2.179, -4.36], [-0.004, 0.005, -4.362], [-5.032, 4.37, -4.362], [-3.771, 0.729, -3.85], [-5.036, 2.914, -3.854], [-1.267, 0.732, -3.852], [-2.524, 2.905, -3.853], [-6.295, 0.727, -3.85], [-7.551, 2.909, -3.854], [-3.777, 0.727, -2.313], [-5.036, 2.907, -2.313], [-1.259, 0.727, -2.313], [-2.518, 2.907, -2.313], [-6.294, 0.727, -2.313], [-7.553, 2.907, -2.313], [-2.518, 1.454, -1.799], [-3.777, 3.634, -1.799], [0.0, 1.454, -1.799], [-1.259, 3.634, -1.799], [-5.036, 1.454, -1.799], [-6.294, 3.634, -1.799], [-2.518, 1.454, -0.257], [-3.777, 3.634, -0.257], [0.0, 1.454, -0.257], [-1.259, 3.634, -0.257], [-5.036, 1.454, -0.257], [-6.294, 3.634, -0.257], [-1.259, 2.18, 0.257], [-2.518, 4.361, 0.257], [-6.294, 2.18, 0.257], [0.0, 4.361, 0.257], [-3.777, 2.18, 0.257], [-5.036, 4.361, 0.257], [-1.259, 2.18, 1.799], [-2.518, 4.361, 1.799], [-6.294, 2.18, 1.799], [0.0, 4.361, 1.799], [-3.777, 2.18, 1.799], [-5.036, 4.361, 1.799], [0.0, 2.907, 2.313], [-1.259, 0.727, 2.313], [-5.036, 2.907, 2.313], [-6.294, 0.727, 2.313], [-2.518, 2.907, 2.313], [-3.777, 0.727, 2.313], [-0.001, 2.903, 3.852], [-1.256, 0.724, 3.852], [-5.031, 2.902, 3.852], [-6.287, 0.724, 3.852], [-2.513, 2.908, 3.852], [-3.776, 0.725, 3.852], [-7.548, 1.449, 4.365], [-2.516, 1.453, 4.364], [-5.031, 1.451, 4.372], [-1.257, 3.634, 4.371], [-3.773, 3.632, 4.365], [-6.292, 3.629, 4.366], [-6.291, 3.63, 5.909], [0.003, 1.446, 5.906], [-1.257, 3.625, 5.911], [-5.032, 1.449, 5.911], [-2.514, 1.449, 5.908], [-3.77, 3.631, 5.906], [-5.031, 4.355, 6.416], [-6.292, 2.175, 6.415], [-7.553, 4.354, 6.417], [-3.773, 2.178, 6.417], [-1.254, 2.173, 6.422], [-2.513, 4.356, 6.422], [-7.549, 4.352, 7.962], [-5.029, 4.354, 7.96], [-6.288, 2.175, 7.962], [-3.77, 2.172, 7.965], [-2.517, 4.35, 7.967], [-1.256, 2.167, 7.968], [-6.293, 0.721, 8.452], [-5.026, 2.903, 8.455], [-7.548, 2.894, 8.453], [-3.772, 0.718, 8.471], [-1.254, 0.717, 8.467], [-2.516, 2.898, 8.473], [-3.776, 0.727, 10.048], [-1.257, 0.721, 10.046], [-2.512, 2.902, 10.052], [-6.295, 0.709, 10.066], [-7.54, 2.901, 10.069], [-5.037, 2.902, 10.072], [-6.289, 3.624, 10.41], [-5.043, 1.443, 10.517], [-1.248, 3.63, 10.518], [-7.551, 1.442, 10.513], [-3.774, 3.634, 10.522], [-2.515, 1.448, 10.529], [-5.122, 1.443, 12.514], [-1.157, 3.631, 12.528], [-2.536, 1.449, 12.601], [-3.788, 3.628, 13.033], [-0.005, 1.449, 13.081], [-6.271, 3.627, 13.872], [-3.716, 3.628, 15.576], [-0.074, 1.453, 15.65], [-2.555, 1.446, 16.555], [-6.29, 3.632, 16.474], [-5.058, 1.45, 17.247], [-1.268, 3.627, 17.183], [-2.468, 1.456, 19.204], [-6.238, 3.635, 19.12], [-1.182, 3.638, 19.831], [-5.0, 1.454, 19.891], [-3.672, 3.635, 20.713], [-0.016, 1.456, 20.786]]}, "structure_relaxed_in_r2scan": {"lattice_angstrom": [[0.0, 4.361, 0.0], [-7.553, 0.0, 0.0], [1.145, 0.782, 34.372]], "species": ["Ga", "Au", "Au", "Ga", "Ga", "Ga", "C", "C", "C", "C", "C", "C", "C", "C", "C", "C", "C", "C", "C", "C", "C", "C", "C", "C", "C", "C", "C", "C", "C", "C", "C", "C", "C", "C", "C", "C", "C", "C", "C", "C", "C", "C", "C", "C", "C", "C", "C", "C", "C", "C", "C", "C", "C", "C", "C", "C", "C", "C", "C", "C", "C", "C", "C", "C", "C", "C", "C", "C", "C", "C", "C", "C", "C", "C", "C", "C", "C", "C", "C", "C", "C", "C", "C", "C", "C", "C", "C", "C", "C", "C", "C", "C", "C", "C", "C", "C", "C", "C", "C", "C", "C", "C", "C", "C", "C", "C", "C", "C", "C", "C", "C", "C", "C", "C", "C", "C", "C", "C", "C", "C", "C", "C", "C", "C", "C", "C", "Ga", "Ga", "Ga", "Au", "Au", "Ga", "Ga", "Ga", "Au", "Au", "Ga", "Ga", "Ga", "Ga", "Au", "Au", "Ga", "Ga"], "cartesian_positions_angstrom": [[-6.34, 0.722, -11.813], [-5.024, 2.901, -10.98], [-1.244, 0.724, -10.941], [-2.506, 2.902, -10.504], [-3.842, 0.72, -10.476], [-7.46, 2.906, -10.465], [-2.515, 2.91, -8.47], [-1.263, 0.725, -8.474], [-5.037, 2.917, -8.48], [-3.782, 0.724, -8.47], [-7.553, 2.916, -8.471], [-6.295, 0.731, -8.313], [-0.001, 1.454, -8.028], [-5.041, 1.463, -8.023], [-6.292, 3.639, -8.02], [-3.78, 3.633, -7.998], [-1.258, 3.639, -7.993], [-2.519, 1.456, -8.002], [-1.259, 3.638, -6.425], [-3.777, 3.625, -6.43], [-0.001, 1.447, -6.407], [-5.038, 1.459, -6.408], [-2.516, 1.446, -6.434], [-6.291, 3.639, -6.405], [-1.263, 2.18, -5.926], [-3.772, 2.177, -5.916], [-2.519, -0.003, -5.917], [-6.295, 2.182, -5.917], [-7.555, 4.36, -5.909], [-5.031, -0.0, -5.917], [-3.779, 2.176, -4.368], [-1.257, 2.18, -4.375], [-2.518, 4.368, -4.371], [-6.294, 2.171, -4.364], [-0.003, -0.002, -4.359], [-5.032, 4.362, -4.367], [-3.777, 0.726, -3.852], [-5.038, 2.907, -3.856], [-1.26, 0.73, -3.854], [-2.518, 2.91, -3.861], [-6.294, 0.718, -3.854], [-7.55, 2.902, -3.855], [-3.777, 0.727, -2.313], [-5.036, 2.907, -2.313], [-1.259, 0.727, -2.313], [-2.518, 2.907, -2.313], [-6.294, 0.727, -2.313], [-7.553, 2.907, -2.313], [-2.518, 1.454, -1.799], [-3.777, 3.634, -1.799], [0.0, 1.454, -1.799], [-1.259, 3.634, -1.799], [-5.036, 1.454, -1.799], [-6.294, 3.634, -1.799], [-2.518, 1.454, -0.257], [-3.777, 3.634, -0.257], [0.0, 1.454, -0.257], [-1.259, 3.634, -0.257], [-5.036, 1.454, -0.257], [-6.294, 3.634, -0.257], [-1.259, 2.18, 0.257], [-2.518, 4.361, 0.257], [-6.294, 2.18, 0.257], [0.0, 4.361, 0.257], [-3.777, 2.18, 0.257], [-5.036, 4.361, 0.257], [-1.259, 2.18, 1.799], [-2.518, 4.361, 1.799], [-6.294, 2.18, 1.799], [0.0, 4.361, 1.799], [-3.777, 2.18, 1.799], [-5.036, 4.361, 1.799], [0.0, 2.907, 2.313], [-1.259, 0.727, 2.313], [-5.036, 2.907, 2.313], [-6.294, 0.727, 2.313], [-2.518, 2.907, 2.313], [-3.777, 0.727, 2.313], [0.002, 2.911, 3.854], [-1.259, 0.727, 3.853], [-5.038, 2.911, 3.855], [-6.297, 0.727, 3.854], [-2.52, 2.908, 3.855], [-3.777, 0.726, 3.854], [-7.556, 1.457, 4.368], [-2.517, 1.454, 4.368], [-5.036, 1.455, 4.366], [-1.26, 3.634, 4.364], [-3.777, 3.634, 4.369], [-6.295, 3.637, 4.371], [-6.296, 3.637, 5.912], [-0.0, 1.456, 5.913], [-1.26, 3.635, 5.906], [-5.037, 1.456, 5.912], [-2.519, 1.454, 5.912], [-3.778, 3.634, 5.912], [-5.037, 4.361, 6.421], [-6.294, 2.185, 6.422], [-7.556, 4.36, 6.421], [-3.777, 2.182, 6.428], [-1.26, 2.184, 6.424], [-2.518, 4.361, 6.425], [-7.555, 4.361, 7.97], [-5.035, 4.357, 7.971], [-6.296, 2.18, 7.974], [-3.773, 2.181, 7.979], [-2.519, 4.364, 7.971], [-1.261, 2.181, 7.973], [-6.298, 0.722, 8.46], [-5.034, 2.908, 8.466], [-7.552, 2.905, 8.466], [-3.778, 0.723, 8.482], [-1.257, 0.73, 8.483], [-2.519, 2.915, 8.488], [-3.778, 0.723, 10.052], [-1.254, 0.724, 10.052], [-2.515, 2.904, 10.056], [-6.296, 0.721, 10.076], [-7.547, 2.899, 10.079], [-5.037, 2.906, 10.086], [-6.294, 3.63, 10.371], [-5.036, 1.445, 10.532], [-1.253, 3.634, 10.528], [-7.552, 1.445, 10.533], [-3.773, 3.633, 10.525], [-2.517, 1.45, 10.526], [-5.122, 1.451, 12.523], [-1.188, 3.637, 12.533], [-2.524, 1.455, 12.56], [-3.786, 3.634, 12.997], [-0.004, 1.456, 13.032], [-6.243, 3.634, 13.867], [-3.708, 3.645, 15.547], [-0.101, 1.474, 15.586], [-2.553, 1.461, 16.576], [-6.296, 3.651, 16.471], [-5.062, 1.467, 17.317], [-1.272, 3.64, 17.225], [-2.581, 1.488, 19.2], [-6.341, 3.664, 19.11], [-1.299, 3.668, 19.848], [-5.11, 1.481, 19.957], [-3.75, 3.658, 20.841], [-0.149, 1.484, 20.88]]}}], "run_times": ["structure search with the learned potential PET-MAD (144 atoms): 816 s on 16 vCPUs (AMD EPYC).", "r²SCAN relaxation in our DFT code (144 atoms): 1,015 s on 16 vCPUs (Intel Xeon).", "r²SCAN single point in our DFT code (144 atoms): 286 s on 16 vCPUs (AMD EPYC)."]}